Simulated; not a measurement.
{"formula": "Mg14CdZnO16", "space_group": "Pmmm", "property": "effective masses", "method": {"name": "r²SCAN without spin–orbit coupling or phonons, as the bare bands' conductivity masses, averaged over each edge's carriers at 300 K", "program": "The DFT code and BoltzTraP2 26.3.1", "known_error": "In our tests against HSE06 with spin–orbit coupling, r²SCAN's mean masses were 8% off for the electrons of 12 semiconductors and 13% off for the holes of nine, which were mostly too light."}, "notes": ["A carrier's mass is the harmonic mean over directions.", "The distance to the next band is the least at one k-point, among the states within 0.1 eV of the edge.", "Values are capped at 50 mₑ. A heavier mass is only rough, and the interpolation's noise can make it far too light.", "The calculated cell is nearly 16 copies of a smaller one. That folds the bands, so the next band can be the same one, brought from another wavevector.", "The remaining notes are on the crystal's structure and ground state.", "The gap in r²SCAN is typically 20 to 30% too narrow, by our tests."], "values": {"electron_mass_mₑ": 0.37, "electron_masses_by_direction_mₑ": {"along a": 0.35, "along b": 0.36, "along c": 0.39}, "electron_density_of_states_mass_mₑ": 0.36, "effective_density_of_conduction_states_at_300_K_per_cm3": 5.5e+18, "distance_to_the_next_conduction_band_eV": 2.67, "hole_mass_mₑ": 0.76, "hole_masses_by_direction_mₑ": {"along a": 0.49, "along b": 0.52, "along c": "over 50"}, "hole_density_of_states_mass_mₑ": 1.8, "effective_density_of_valence_states_at_300_K_per_cm3": 6.3e+19, "distance_to_the_next_valence_band_eV": 0.77}, "structure": {"cell": {"a": 4.261, "b": 8.492, "c": 8.517}, "sites": [["Mg", "1a", 0, 0, 0], ["Mg", "1e", 0, 0.5, 0], ["Mg", "2o", 0.5, 0.2507, 0], ["Mg", "2p", 0.5, 0.2558, 0.5], ["Mg", "2s", 0.5, 0, 0.2448], ["Mg", "2t", 0.5, 0.5, 0.2494], ["Mg", "4u", 0, 0.2529, 0.2471], ["Cd", "1c", 0, 0, 0.5], ["Zn", "1g", 0, 0.5, 0.5], ["O", "1b", 0.5, 0, 0], ["O", "1d", 0.5, 0, 0.5], ["O", "1f", 0.5, 0.5, 0], ["O", "1h", 0.5, 0.5, 0.5], ["O", "2m", 0, 0.2517, 0], ["O", "2n", 0, 0.264, 0.5], ["O", "2q", 0, 0, 0.2352], ["O", "2r", 0, 0.5, 0.2429], ["O", "4v", 0.5, 0.2497, 0.251]], "relaxed_in": "r²SCAN", "starting_structure": "a calculated one from the Alexandria database"}, "ground_state": {"method": "r²SCAN", "program": "dft", "energy_above_hull_meV_per_atom": 37, "magnetic_order": "none"}, "notes_on_the_results": {"notes": ["Holes: 0.49 mₑ along a, 0.52 along b and 21000 along c, with a harmonic mean of 0.76. Their density-of-states mass, with all bands and valleys, is 1.84 mₑ. At the edge's own wavevector, the next band lies 0.94 eV lower. Among the states within 0.1 eV of the edge, that vertical distance falls to about 0.77 eV."]}, "run_times": {"this_property": ["r²SCAN single point with band energies, 6 runs (32 atoms, 32 k-points): from 10 s (bands at 39 k-points) to 24 s (bands at 320 k-points) on 16 vCPUs, summing to 1.8 min.", "BoltzTraP2, band interpolation and Boltzmann transport (32 atoms, 2 bands, 441 irreducible k-points): 8 s on 4 vCPUs (Intel Xeon).", "Together these used 29 vCPU-minutes."]}}